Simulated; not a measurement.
{"formula": "La12ScAl3", "space_group": "P4/mmm", "property": "electric field gradients and quadrupole couplings", "method": {"name": "r²SCAN", "program": "dft", "known_error": "In our tests on 74 crystals, 83 quadrupole couplings of various elements lay typically 10% from the measured ones, and within 25% four times in five, though small ones can be far off."}, "notes": ["The gradients are for atoms at rest. Vzz is the tensor's principal value of largest size. A coupling is the size of eQVzz/h, for the isotope's tabulated quadrupole moment Q (Stone, IAEA, INDC(NDS)-0833, 2021). A site's number counts its element's sites in the structure's order."], "caution": "Some of these results are doubtful; see the notes after them.", "structure": {"cell": {"a": 5.018, "c": 20.173}, "sites": [["La", "1a", 0, 0, 0], ["La", "1b", 0, 0, 0.5], ["La", "2g", 0, 0, 0.2531], ["La", "4i", 0, 0.5, 0.1298], ["La", "4i", 0, 0.5, 0.3765], ["Sc", "1c", 0.5, 0.5, 0], ["Al", "1d", 0.5, 0.5, 0.5], ["Al", "2h", 0.5, 0.5, 0.2542]], "relaxed_in": "r²SCAN", "starting_structure": "a calculated one from the Alexandria database"}, "values": {"sites": {"La1": {"Vzz_1e21_V_per_m2": 8.55, "asymmetry": 0.0, "isotope": "139La", "quadrupole_coupling_size_MHz": 42.6, "highest_NQR_line_MHz": 9.13}, "La2": {"Vzz_1e21_V_per_m2": 15.1, "asymmetry": 0.0, "isotope": "139La", "quadrupole_coupling_size_MHz": 75.4, "highest_NQR_line_MHz": 16.2}, "La3": {"Vzz_1e21_V_per_m2": 15.8, "asymmetry": 0.0, "isotope": "139La", "quadrupole_coupling_size_MHz": 78.5, "highest_NQR_line_MHz": 16.8}, "La4": {"Vzz_1e21_V_per_m2": 12.5, "asymmetry": 0.13, "isotope": "139La", "quadrupole_coupling_size_MHz": 62.2, "highest_NQR_line_MHz": 13.3}, "La5": {"Vzz_1e21_V_per_m2": 16.7, "asymmetry": 0.07, "isotope": "139La", "quadrupole_coupling_size_MHz": 83.4, "highest_NQR_line_MHz": 17.9}, "Sc": {"Vzz_1e21_V_per_m2": -0.74, "asymmetry": 0.0, "isotope": "45Sc", "quadrupole_coupling_size_MHz": 3.95, "highest_NQR_line_MHz": 0.847}, "Al1": {"Vzz_1e21_V_per_m2": -0.14, "asymmetry": 0.0, "Vzz_axis": "along c", "isotope": "27Al", "quadrupole_coupling_size_MHz": 0.489, "highest_NQR_line_MHz": 0.147}, "Al2": {"Vzz_1e21_V_per_m2": 0.23, "asymmetry": 0.0, "Vzz_axis": "along c", "isotope": "27Al", "quadrupole_coupling_size_MHz": 0.828, "highest_NQR_line_MHz": 0.248}}}, "ground_state": {"method": "r²SCAN", "program": "dft", "energy_above_hull_meV_per_atom": 55, "magnetic_order": "none"}, "notes_on_the_results": {"notes": ["By Löwdin's projections, Al1's p orbital along the axis of Vzz holds 0.77 electrons, and the two across it 0.76 each on average; Al2's p orbital along the axis of Vzz holds 0.73 electrons, and the two across it 0.75 each on average. These counts move charge from anions to cations, so they compare only between sites with like neighbours, and to about 0.03 electron. In our tests an imbalance of under 0.2 electron followed the gradient poorly.", "At La1, La2, La3, La4, La5 and Sc, a coarser mesh of k-points may change the gradient by up to a quarter, or by 0.04 × 10²¹ V/m² where it is small."]}, "run_times": {"this_property": ["r²SCAN single point with electric field gradients, 2 runs (16 atoms): 11 s (196 k-points) and 20 s (392 k-points) on 16 vCPUs (AMD EPYC).", "r²SCAN single point (16 atoms, 484 k-points): 31 s on 16 vCPUs (AMD EPYC).", "Together these used 17 vCPU-minutes."]}}